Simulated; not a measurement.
{"formula": "Cs2AgNpI6", "space_group": "P-3m1", "property": "effective masses", "method": {"name": "r²SCAN+rVV10 without spin–orbit coupling or phonons, as the bare bands' conductivity masses, averaged over each edge's carriers at 300 K", "program": "The DFT code and BoltzTraP2 26.3.1"}, "notes": ["A carrier's mass is the harmonic mean over directions.", "The distance to the next band is the least at one k-point, among the states within 0.1 eV of the edge.", "A density-of-states mass is that of one band with both spins which would hold as many carriers.", "The moments are held in their order, which a real crystal may have lost at 300 K. Another order, even of nearly the same energy, can halve or double a heavy mass.", "Values are capped at 50 mₑ. A heavier mass is only rough, and the interpolation's noise can make it far too light.", "In reality an actinide's 5f bands are much changed by spin–orbit coupling and by correlation, which are left out, so the figures for any edge that is made of them are only a rough guide.", "Coordinates of k are in the reciprocal axes of the conventional cell.", "The remaining notes are on the crystal's structure and ground state.", "A partly filled 5f shell has several states in r²SCAN, and a calculation can end in one that is up to 0.1 eV per atom above the lowest, with another gap and another ranking of the magnetic orders.", "The ground state's moments on neptunium are the spins alone, without the orbital moments that spin–orbit coupling brings. The real moments on neptunium, and their order, may be quite different, or they may vanish.", "r²SCAN puts the filled 5f levels of neptunium too high and the empty ones too low, so the real gap may be much wider than r²SCAN's, as it was by 1.5 to 2 eV in our tests of three dioxides.", "r²SCAN+rVV10 can choose the wrong magnetic order, or give one to a crystal that really has none."], "caution": "Some of these results are doubtful; see the notes after them.", "structure": {"cell": {"a": 8.384, "c": 7.048}, "sites": [["Cs", "2d", "1/3", "2/3", 0.2514], ["Ag", "1a", 0, 0, 0], ["Np", "1b", 0, 0, 0.5], ["I", "6i", 0.1731, 0.8269, 0.756]], "relaxed_in": "r²SCAN+rVV10", "starting_structure": "a calculated one from the Alexandria database"}, "values": {"electron_mass_mₑ": "over 50", "electron_masses_by_direction_mₑ": {"in the ab plane": 48, "along c": "over 50"}, "electron_density_of_states_mass_mₑ": 13, "effective_density_of_conduction_states_at_300_K_per_cm3": 1.2e+21, "conduction_bottom_at": "near k = (0, 0, 0.25)", "distance_to_the_next_conduction_band_of_its_spin_eV": 0.01, "distance_to_the_conduction_bottom_of_the_other_spin_eV": 0.5, "hole_mass_mₑ": 27, "hole_masses_by_direction_mₑ": {"in the ab plane": 19, "along c": "over 50"}, "hole_density_of_states_mass_mₑ": 11, "effective_density_of_valence_states_at_300_K_per_cm3": 9.7e+20, "valence_top_at": "H", "distance_to_the_next_valence_band_of_its_spin_eV": 0.04, "distance_to_the_valence_top_of_the_other_spin_eV": 0.69}, "ground_state": {"method": "r²SCAN+rVV10", "program": "dft", "energy_above_hull_meV_per_atom": 0, "magnetic_order": "ferromagnetic", "kind_of_order_is_decided_in_this_method": false}, "notes_on_the_results": {"notes": ["Electrons, whose edge lies at a point near k = (0, 0, 0.25): 48.0 mₑ in the ab plane and 120 along c, with a harmonic mean of 60. Their density-of-states mass, that of one band with both spins which would hold as many carriers as all their valleys do, is 13.1 mₑ. At the edge's own wavevector, the next band of its spin lies 0.17 eV higher. Among the states within 0.1 eV of the edge, that vertical distance falls to about 0.01 eV. The other spin's edge lies about 0.50 eV higher.", "Holes, whose edge lies at H: 18.7 mₑ in the ab plane and 180 along c, with a harmonic mean of 26.7. Their density-of-states mass, that of one band with both spins which would hold as many carriers as all their valleys do, is 11.4 mₑ. At the edge's own wavevector, the next band of its spin lies 0.13 eV lower. Among the states within 0.1 eV of the edge, that vertical distance falls to about 0.04 eV. The other spin's edge lies about 0.69 eV lower.", "HSE06 puts the conduction bottom at Γ, so the electrons' masses may differ from these.", "HSE06 puts the valence top at K, so the holes' masses may differ from these.", "The gap of these bands, 1.85 eV, is well under HSE06's, 3.15, so their edges may be other states than the real ones, or have other shapes.", "The remaining notes are on the crystal's structure and ground state.", "The magnetic order is undecided, since the lowest states are too close to rank with confidence. The spins lie 7.0 Å or more apart and hardly couple, so they would be paramagnetic at all but the lowest temperatures."], "on_the_method": {"known_error": "We have no test on magnets or on bands as narrow as its electrons' and holes', whose masses depend strongly on the functional, and whose real carriers often hop as small polarons."}}, "run_times": {"this_property": ["r²SCAN+rVV10 single point with band energies, 6 runs (10 atoms, 144 k-points, spin-polarised): from 37 s (bands at 4 k-points) to 2.8 min (bands at 320 k-points) on 16 vCPUs (Intel Xeon), summing to 9.3 min.", "BoltzTraP2, band interpolation and Boltzmann transport (10 atoms, 9 bands, 62 irreducible k-points): 3 s on 4 vCPUs (AMD EPYC).", "Together these used 2.5 vCPU-hours."]}}